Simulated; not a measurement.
{"formula": "Cs3Ba(PO4)2", "space_group": "C2/m", "property": "refractive index and optical absorption", "method": {"name": "r²SCAN by independent particles, moved to HSE06's gap, without excitons, local fields, phonons or spin–orbit coupling", "program": "dft", "known_error": "We have no test on magnets, and in our tests on 54 other crystals with direct gaps over 1.2 eV, it missed the refractive index measured below the gap by 3% on average."}, "notes": ["The onsets share the error of HSE06's gap. We have no test on such magnets, and in our tests on 44 magnetic insulators of 3d metals HSE06 missed the measured gap by 0.7 eV on average.", "Coordinates of k are in the reciprocal axes of the conventional cell.", "The remaining notes are on the crystal's structure and ground state.", "By the formula's charges, its anions' p bands have holes, which r²SCAN tends to spread too far. A real crystal would probably trap those, on single anions or between two, and so have a wider gap.", "r²SCAN can choose the wrong magnetic order, or give one to a crystal that really has none."], "caution": "Some of these results are doubtful; see the notes after them.", "structure": {"cell": {"a": 10.881, "b": 6.219, "c": 8.249, "beta": 94.06}, "sites": [["Cs", "2a", 0, 0, 0], ["Cs", "4i", 0.3299, 0, 0.2857], ["Ba", "2c", 0, 0, 0.5], ["P", "4i", 0.3435, 0, 0.7473], ["O", "4i", 0.2025, 0, 0.7058], ["O", "4i", 0.3615, 0, 0.9352], ["O", "8j", 0.0982, 0.2968, 0.3218]], "relaxed_in": "r²SCAN", "starting_structure": "a calculated one from the Alexandria database"}, "values": {"refractive_index_at_long_wavelengths": 2.63, "electronic_permittivity": 8.38, "refractive_index_at_589_nm": 1.83, "refractive_index_at_589_nm_by_polarisation": {"along b": 1.69, "at 21° from c": 1.77, "at 17° from a": 2.02}, "birefringence_at_long_wavelengths": 2.587, "birefringence_at_589_nm": 0.338, "abbe_number": null, "onset_of_direct_absorption_at_1_per_μm_eV": 0.46, "onset_above_band_gap_eV": 0.04, "onset_of_direct_absorption_at_10_per_μm_eV": 0.56, "direct_absorption_at_589_nm_per_μm": 4.0, "efficiency_of_an_ideal_solar_cell_0.5_μm_thick_by_direct_absorption_percent": 6.2}, "ground_state": {"method": "r²SCAN", "program": "dft", "energy_above_hull_meV_per_atom": 55, "magnetic_order": "ferromagnetic", "kind_of_order_is_decided_in_this_method": false}, "notes_on_the_results": {"notes": ["Every transition is moved up by 0.31 eV, which makes the least direct gap 0.46 eV, as in HSE06. The band gap in HSE06 is 0.42 eV, and without phonons nothing is absorbed between the two.", "The transition across r²SCAN's least direct gap, at the zone-boundary point k = (1, 0, −0.5), is weak: its Kane energy 2|p|²/m is 0.15 eV, as a mean over polarisations. No transition at that point up to 3.0 eV higher has a mean Kane energy of 1 eV. But absorption is strong just above that gap, so the transition across the least direct gap doesn't describe the edge.", "Some polarisation reaches 1 per μm at 0.46 eV, and at 0.64 eV all of them do, a spread of 0.18 eV. The first polarisation lies at 45° from a and the last at 35° from c, 84° apart.", "Up to 7 eV, the mean ε₂, smoothed by 0.1 eV, has peaks of 16 at 0.6 eV, 1.0 at 2.3 eV, 0.61 at 2.8 eV and 0.33 at 4.9 eV.", "Light of 589 nm lies above the direct gap, so the index there is the real part of a complex one, which we haven't tested and which can change fast with the wavelength. The mean index doesn't rise from 656 nm to 486, where it is 1.61 and 1.44, so it has no Abbe number.", "The mean indices, the absorption, its onsets and the efficiency are from n and k averaged over the three principal polarisations, whose permittivities are the eigenvalues of the complex tensor. The electronic permittivity is the mean of those eigenvalues in the static limit, and so needn't be the mean index squared. At 589 nm the three polarisations have indices of 1.69, 1.86 and 1.95, and coefficients 4πk/λ of 0.26, 2.2 and 9.4 per μm. The principal polarisations aren't all linear here, so their indices differ from those of linear ones, which give the birefringence. The onsets that are given for single polarisations are for linear ones, which needn't be these. Where the polarisations differ much, a real film or powder can be far from their mean, depending on its grains' size and orientation.", "Sunlight (AM1.5G) offers 66.8 mA/cm² above the band gap of 0.42 eV, of which a film 500 nm thick on a mirror, with no reflection at its front, absorbs 40.9. With only the radiative loss of a perfect absorber with that gap, a film's efficiency would be 6.2%. That is as uncertain as the absorption near the edge.", "At photon energies where a polarisation has a negative ε₁ and an ε₂ under 0.05, it reflects light and hardly absorbs it, so its k counts as zero in the absorption, the onsets and the efficiency. That holds for a uniform film, and for these smeared lines, which have no far tails. Lines with tails could absorb much of that light, and so could a film of very fine grains, unless all three ε₁ are negative. Counting that k would raise the efficiency from 6.2 to 7.3%. Part of the solar current comes from photon energies at which a polarisation has a negative ε₁, and a flat face would reflect over 90% of its light. Leaving those k out would lower the efficiency from 6.2 to 4.4%.", "The shift exceeds the gap that it corrects, so the strength of the absorption near the edge is uncertain. Where that absorption is strong, the index is uncertain too, even at long wavelengths. In a magnet one shift for all transitions is crude, and those within an ion's own shell, which colour many such crystals, are missing. Local fields, which are strong in a molecule or a molecular ion, would lower the index most along its bonds, and can halve the birefringence.", "The remaining notes are on the crystal's structure and ground state.", "The crystal's relaxation began in space group P-3m1 with 14 atoms in the primitive cell, and didn't keep that symmetry.", "The magnetic order is undecided, since the lowest states are too close to rank with confidence.", "The gap depends on the order: in r²SCAN and on the same k-points, another state, with opposed spins and no net moment, has a gap that is 0.12 eV wider."]}, "run_times": {"this_property": ["HSE06 single point with band energies, 2 runs (14 atoms, 30 k-points, spin-polarised): 14 s (bands at 4 k-points) and 34 s (bands at 5 k-points) on 16 vCPUs.", "r²SCAN single point with independent-particle optics (14 atoms, 144 k-points, 72-point k-mesh for the optics, 107 bands, k·p interpolation between the k-points, spin-polarised): 36 s on 16 vCPUs (Intel Xeon).", "r²SCAN single point with independent-particle optics (14 atoms, 144 k-points, 1 k-point for the optics, 23 empty bands, spin-polarised): 36 s on 16 vCPUs (Intel Xeon).", "Together these used 32 vCPU-minutes."]}}